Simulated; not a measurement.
{"material": "Nb(110) on Sr-ended SrZrO₃(101) (orthorhombic perovskite structure)", "family": "metal films on oxides and halides", "design": {"metal": "Nb(110)", "substrate": "SrZrO3(101):Sr"}, "interface": "Nb(110) on Sr-ended SrZrO₃(101) (orthorhombic perovskite structure)", "metal_structure": "bcc", "model": "A clean film on a clean face, at 0 K. It is strained to a common cell with at least six of its atoms to a layer, and never to a smaller one or a multiple of that, even where the two lattices match, so it usually meets the face at many different sites. The work of adhesion is the work to part them, or twice the metal's surface energy if that is less. The contact angle follows from it by the Young–Dupré equation.", "method": "r²SCAN+rVV10 with PAW at 450 eV, in the DFT code. The learned potential PET-MAD searched for the face's reconstruction and the film's placing, and DFT relaxed the lowest that it found, with the ceramic's lower half held and the film's outer layers rigid. There is no dipole correction. Each material's crystal and surface energy, and an insulator's band edges, were calculated once beforehand, and aren't among this design's timed runs.", "check_against_measurements": {"summary": "The work of adhesion was compared with published wetting, mostly read at second hand (Harding 1970, Ogino 1973, Li 1992, Gladkikh 2015, and others). Nearly all is of liquid drops, whose works were divided by 0.78, the median ratio of the liquids' measured tensions to the calculated surface energies. On 46 pairs, changes were 0.73 J/m² off, against 0.84 for predicting none, but changes of substrate alone were no better than predicting none, and Fe, Co and Ni on silica came out about 1 J/m² too low. So the least change is supported only for a change of metal. A single contact angle, fitted to all pairs, does better, at 0.60. Pairs that reacted in the laboratory were left out, though some are allowed here, such as Ti on MgO. The angle was not scored, and the height and the barrier are unchecked. Three pairs that were found later, on Y₂O₃ and BaTiO₃, were missed by 0.4 to 0.6 J/m², and leave those figures nearly as they are. Only 16 of the listed crystals were compared, so the rest are unchecked, as are films of Sb, Bi and compounds.", "properties": {"work of adhesion": {"bar": "missed, with an error in a change of 0.73 J/m² where at most 0.45 was allowed, and 73% of signs right where 80% were needed", "least_change_taken_as_resolved": "0.8 J/m²"}}, "failed": {"a work of adhesion's change between two substrates": "an error in a change of 0.68 J/m², against a bar of 0.45 and 0.60 for predicting no change"}}, "warnings": ["This face's ending names its highest atoms, or an ionic crystal's highest cation, which needn't make up its whole outer plane.", "A barrier below about 1 eV may be no barrier at all, since r²SCAN's Fermi level stops near its own conduction edge, which lies up to 0.8 eV below HSE06's."], "work_of_adhesion_J_per_m2": 1.27, "work_to_part_J_per_m2": 1.27, "work_to_part_before_sides_relax_J_per_m2": 2.25, "work_to_part_by_PET_MAD_J_per_m2": 0.97, "given_back_as_sides_relax_J_per_m2": {"film": 0.7, "ceramic": 0.28}, "contact_angle_degrees": 119, "metal_surface_energy_J_per_m2": 2.48, "ceramic_surface_energy_mean_of_both_faces_J_per_m2": 1.44, "first_layer_above_highest_ceramic_atom_angstrom": 2.46, "first_layer_to_nearest_ceramic_atom": {"Nb–Sr": {"least_angstrom": 3.11, "mean_angstrom": 3.31, "film_atoms": 9, "film_atoms_near_the_least": 8, "near_means_within_angstrom": 0.35}, "Nb–O": {"least_angstrom": 2.12, "mean_angstrom": 3.04, "film_atoms": 9, "film_atoms_near_the_least": 4, "near_means_within_angstrom": 0.35}, "Nb–Zr": {"least_angstrom": 4.2, "mean_angstrom": 4.8, "film_atoms": 9, "film_atoms_near_the_least": 4, "near_means_within_angstrom": 0.35}}, "in_the_top_angstrom_of_a_cell_of_the_bare_face": "4 O and 4 Sr", "area_angstrom2": 67.2, "film_principal_strains": [0.0143, -0.0419], "angle_as_laid_between_film_shortest_in_plane_bond_and_face_shortest_repeat_degrees": 0.0, "k_mesh": [3, 3, 1], "electron_barrier_with_HSE06_edges_eV": 0.82, "ceramic_HSE06_gap_on_its_mesh_eV": 5.34, "barrier_range_over_the_middle_atoms_eV": 0.85, "barrier_definition": "The bulk's HSE06 conduction edge, lined up on the electrostatic potential at the slab's middle atoms, less the slab's r²SCAN+rVV10 Fermi level. The range is the span of those atoms' line-ups. That span is between single sites of a thin, relaxed slab, and isn't the mean's error. In 173 test designs the innermost atoms alone moved the mean by at most about 0.25 eV.", "bulk_HSE06_and_r2SCAN_edges_seconds_on_16_CPUs": 61, "crystals": ["SrZrO₃ is indexed in Pnma, with a = 5.824 Å, b = 8.187 Å, c = 5.776 Å, as DFT relaxed it. It started from the Crystallography Open Database's entry 1528398, which PET-MAD relaxed first."], "structure_relaxed_by_PET_MAD": {"cell_angstrom": [[0.0, -8.187, 0.0], [8.203, 0.0, 0.0], [0.0, 0.0, 27.265]], "elements": ["Sr", "Sr", "O", "O", "O", "O", "Sr", "Sr", "O", "O", "O", "O", "Zr", "Zr", "Zr", "Zr", "O", "O", "O", "O", "Sr", "Sr", "O", "O", "O", "O", "Sr", "Sr", "O", "O", "O", "O", "Zr", "Zr", "Zr", "Zr", "O", "O", "O", "O", "Nb", "Nb", "Nb", "Nb", "Nb", "Nb", "Nb", "Nb", "Nb", "Nb", "Nb", "Nb", "Nb", "Nb", "Nb", "Nb", "Nb", "Nb", "Nb", "Nb", "Nb", "Nb", "Nb", "Nb", "Nb", "Nb", "Nb", "Nb", "Nb", "Nb", "Nb", "Nb", "Nb", "Nb", "Nb", "Nb"], "positions_angstrom": [[6.211, -6.16, 11.777], [2.331, -6.189, 11.912], [4.501, -3.909, 12.049], [4.137, -0.554, 12.06], [7.798, -4.202, 12.066], [8.303, -7.502, 12.094], [2.199, -2.186, 11.764], [6.265, -2.061, 11.734], [0.178, -1.991, 10.328], [2.092, -4.308, 10.306], [2.124, -7.926, 10.141], [4.321, -6.177, 10.205], [0.116, 0.062, 10.038], [0.052, -4.069, 9.996], [4.14, -8.272, 9.985], [4.176, -4.101, 9.968], [3.864, -2.087, 9.651], [6.201, -3.88, 9.656], [6.219, -0.145, 9.911], [8.05, -6.095, 9.603], [2.035, -6.141, 8.07], [6.082, -6.141, 8.014], [0.383, -3.769, 7.916], [0.383, -0.325, 7.916], [3.889, -4.418, 7.914], [3.889, -7.863, 7.914], [6.393, -2.047, 7.815], [2.253, -2.051, 7.576], [4.343, -2.051, 6.148], [6.255, -4.208, 6.286], [6.254, -8.082, 6.282], [0.217, -6.143, 6.198], [4.196, -8.124, 5.964], [0.126, -0.016, 5.985], [0.12, -4.082, 5.985], [4.192, -4.167, 5.963], [8.1, -2.052, 5.69], [2.16, -3.95, 5.731], [2.164, -0.163, 5.724], [4.224, -6.146, 5.5], [4.03, -9.094, 14.182], [2.99, -6.64, 14.918], [2.081, -12.173, 14.846], [6.642, -9.522, 14.872], [5.725, -6.661, 14.888], [4.734, -12.121, 14.152], [1.203, -9.535, 14.82], [8.36, -7.091, 14.212], [7.629, -12.309, 14.145], [3.013, -10.799, 16.997], [2.079, -8.099, 17.016], [1.149, -5.378, 17.008], [5.71, -10.849, 16.945], [4.832, -8.11, 17.06], [3.932, -5.318, 17.07], [8.443, -10.857, 17.042], [7.542, -8.084, 17.053], [6.66, -5.339, 16.957], [3.906, -9.455, 19.435], [2.994, -6.726, 19.435], [2.083, -12.184, 19.435], [6.64, -9.455, 19.435], [5.729, -6.726, 19.435], [4.817, -12.184, 19.435], [1.172, -9.455, 19.435], [8.463, -6.726, 19.435], [7.552, -12.184, 19.435], [2.994, -10.82, 21.765], [2.083, -8.09, 21.765], [1.172, -5.361, 21.765], [5.729, -10.82, 21.765], [4.817, -8.09, 21.765], [3.906, -5.361, 21.765], [8.463, -10.82, 21.765], [7.552, -8.09, 21.765], [6.64, -5.361, 21.765]]}, "structure_relaxed_by_DFT": {"cell_angstrom": [[0.0, -8.187, 0.0], [8.203, 0.0, 0.0], [0.0, 0.0, 27.265]], "elements": ["Sr", "Sr", "O", "O", "O", "O", "Sr", "Sr", "O", "O", "O", "O", "Zr", "Zr", "Zr", "Zr", "O", "O", "O", "O", "Sr", "Sr", "O", "O", "O", "O", "Sr", "Sr", "O", "O", "O", "O", "Zr", "Zr", "Zr", "Zr", "O", "O", "O", "O", "Nb", "Nb", "Nb", "Nb", "Nb", "Nb", "Nb", "Nb", "Nb", "Nb", "Nb", "Nb", "Nb", "Nb", "Nb", "Nb", "Nb", "Nb", "Nb", "Nb", "Nb", "Nb", "Nb", "Nb", "Nb", "Nb", "Nb", "Nb", "Nb", "Nb", "Nb", "Nb", "Nb", "Nb", "Nb", "Nb"], "positions_angstrom": [[6.222, -6.137, 11.753], [2.296, -6.166, 11.868], [4.505, -3.893, 12.026], [4.146, -0.621, 12.052], [7.792, -4.213, 12.039], [8.315, -7.467, 12.082], [2.201, -2.158, 11.737], [6.261, -2.067, 11.725], [0.171, -1.988, 10.321], [2.097, -4.286, 10.287], [2.128, -7.95, 10.149], [4.317, -6.177, 10.191], [0.116, 0.062, 10.05], [0.053, -4.068, 9.995], [4.15, -8.275, 9.99], [4.182, -4.093, 9.962], [3.897, -2.084, 9.608], [6.205, -3.892, 9.64], [6.223, -0.139, 9.897], [8.063, -6.095, 9.591], [2.035, -6.141, 8.07], [6.082, -6.141, 8.014], [0.383, -3.769, 7.916], [0.383, -0.325, 7.916], [3.889, -4.418, 7.914], [3.889, -7.863, 7.914], [6.393, -2.047, 7.815], [2.253, -2.051, 7.576], [4.343, -2.051, 6.148], [6.255, -4.208, 6.286], [6.254, -8.082, 6.282], [0.217, -6.143, 6.198], [4.196, -8.124, 5.964], [0.126, -0.016, 5.985], [0.12, -4.082, 5.985], [4.192, -4.167, 5.963], [8.1, -2.052, 5.69], [2.16, -3.95, 5.731], [2.164, -0.163, 5.724], [4.224, -6.146, 5.5], [4.042, -9.172, 14.205], [2.964, -6.641, 14.871], [2.082, -12.189, 14.774], [6.661, -9.554, 14.826], [5.726, -6.672, 14.834], [4.722, -12.132, 14.158], [1.224, -9.561, 14.79], [8.361, -7.042, 14.23], [7.642, -12.315, 14.152], [3.036, -10.822, 16.934], [2.086, -8.112, 16.996], [1.135, -5.382, 16.942], [5.728, -10.853, 16.916], [4.826, -8.103, 17.004], [3.935, -5.336, 17.008], [8.449, -10.869, 16.988], [7.56, -8.121, 17.001], [6.65, -5.366, 16.927], [3.912, -9.47, 19.349], [3.0, -6.741, 19.349], [2.089, -12.199, 19.349], [6.646, -9.47, 19.349], [5.734, -6.741, 19.349], [4.823, -12.199, 19.349], [1.177, -9.47, 19.349], [8.469, -6.741, 19.349], [7.557, -12.199, 19.349], [3.0, -10.834, 21.68], [2.089, -8.105, 21.68], [1.177, -5.376, 21.68], [5.734, -10.834, 21.68], [4.823, -8.105, 21.68], [3.912, -5.376, 21.68], [8.469, -10.834, 21.68], [7.557, -8.105, 21.68], [6.646, -5.376, 21.68]]}, "run_times": ["search of a film's placings with PET-MAD (76 atoms): 72 s on 16 vCPUs (AMD EPYC).", "r²SCAN+rVV10 relaxation of a slab, 5 runs (36 to 76 atoms): 25 to 220 s each on 16 vCPUs (AMD EPYC).", "r²SCAN+rVV10 levels of a slab (76 atoms): 45 s on 16 vCPUs (AMD EPYC)."]}